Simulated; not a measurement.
{"formula": "Rb4CdNp3O12", "space_group": "Im-3m", "property": "electric field gradients and quadrupole couplings", "method": {"name": "r²SCAN+U (U = 1 eV on Np)", "program": "dft", "known_error": "In our tests on 74 crystals, none a known magnet or with a U, 83 quadrupole couplings lay typically 10% from the measured ones, but small ones can be far off, and in four salts with nearly degenerate d orbitals Fe's Mössbauer splittings were mostly 1.6 to 3 times too large."}, "notes": ["The gradients are for atoms at rest. Vzz is the tensor's principal value of largest size. A coupling is the size of eQVzz/h, for the isotope's tabulated quadrupole moment Q (Stone, IAEA, INDC(NDS)-0833, 2021). A site's number counts its element's sites in the structure's order.", "Spin–orbit coupling is left out, which can move the gradients at and beside Np. In our tests it moved some heavy elements' by next to nothing, and Bi's in Bi₂Se₃ by over half.", "The gradients are those of the magnetic state, whose order, uneven filling of the orbitals or slight distortion can give a site a gradient or an asymmetry that the structure's symmetry forbids. Where it makes a site's atoms differ, the largest is given. An NQR line leaves out the hyperfine field of that order, which would split it.", "The remaining notes are on the crystal's structure and ground state.", "The ground state's moments on neptunium are the spins alone, without the orbital moments that spin–orbit coupling brings. The real moments on neptunium, and their order, may be quite different, or they may vanish.", "With spin–orbit coupling a gap in r²SCAN+U is usually too narrow, so it needn't be nearer the real one than the gap without.", "r²SCAN+U can choose the wrong magnetic order, or give one to a crystal that really has none."], "caution": "The crystal's structure or ground state is in some doubt; see the notes after the results.", "values": {"sites": {"Rb": {"Vzz_1e21_V_per_m2": 1.4, "asymmetry": 0.0, "Vzz_axis": "along ⟨111⟩", "isotope": "87Rb", "quadrupole_coupling_size_MHz": 4.52, "highest_NQR_line_MHz": 2.26}, "Cd": {"Vzz_1e21_V_per_m2": 0.0}, "Np": {"Vzz_1e21_V_per_m2": null}, "O1": {"Vzz_1e21_V_per_m2": 4.25, "asymmetry": 0.0, "isotope": "17O", "quadrupole_coupling_size_MHz": 2.63, "highest_NQR_line_MHz": 0.789}, "O2": {"Vzz_1e21_V_per_m2": 5.86, "asymmetry": 0.0, "isotope": "17O", "quadrupole_coupling_size_MHz": 3.63, "highest_NQR_line_MHz": 1.09}}}, "structure": {"cell": {"a": 8.585}, "sites": [["Rb", "8c", 0.25, 0.25, 0.25], ["Cd", "2a", 0, 0, 0], ["Np", "6b", 0, 0.5, 0.5], ["O", "12d", 0.25, 0, 0.5], ["O", "12e", 0.2744, 0, 0]], "relaxed_in": "r²SCAN+U (U = 1 eV on Np)", "starting_structure": "a calculated one from the Alexandria database"}, "ground_state": {"method": "r²SCAN+U", "program": "dft", "energy_above_hull_meV_per_atom": 0, "magnetic_order": "antiferromagnetic"}, "notes_on_the_results": {"notes": ["In 10²¹ V/m², Vzz comes out as +31.4 (asymmetry 0.00) at Np. That isn't given as a value, since the f shell may be partly filled, and this calculation can't be relied on for which of its orbitals are filled.", "Among the atoms of Rb, Vzz lies along 4 different directions.", "The remaining notes are on the crystal's structure and ground state.", "The electrons with a U may settle in several states, and this is the lowest that a search found in this cell.", "The ground state's band edges weren't searched for again with spin–orbit coupling, so its gap with that may be too wide."]}, "run_times": {"this_property": ["r²SCAN+U single point with electric field gradients (40 atoms, 54 k-points, spin-polarised): 40 s on 16 vCPUs (Intel Xeon)."]}}